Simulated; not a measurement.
{"material": "amorphous P₂Si₂O₉ on GaN", "family": "amorphous insulators on GaN and silicon carbide", "design": {"channel": "GaN", "host": "P", "guest": "Si", "share": 0.5, "nitrogen": 0}, "what": "one periodic stack of amorphous P₂Si₂O₉ and GaN(0001), with two interfaces", "formula": "Ga120H18N120O90P18Si18", "method": "Quenched from the melt with the learned potential PET-MAD, and partly relaxed in r²SCAN with the channel's inner planes held. The barriers use this stack's line-up, HSE06 edges for the channel, and dielectric-dependent PBE0 edges for the vibrating glass. The channel is two mirrored halves, whose backs are capped with hydrogen and face each other across a gap.", "check_against_measurements": {"summary": "Barriers for holes were compared with 18 photoemission values from three groups, mostly of simple oxides on GaN. A change of insulator within one group's values was 0.63 eV off, against 1.03 eV for predicting no change, but among the metal oxides alone it was hardly better than predicting no change. Barriers for electrons failed the same check (1.6 eV off, no better than no change), and oxynitrides, the interface's own dipole and the other properties are unchecked.", "properties": {"barrier for holes": {"bar": "missed, with an error in a change of 0.63 eV, where 0.5 was allowed and predicting no change gives 1.03", "least_change_taken_as_resolved": "0.65 eV"}}, "failed": {"barrier for electrons": "an error in a change of 1.63 eV, against a bar of 0.50 and 1.60 for predicting no change"}}, "known_limit": "Against 12 measured cases on GaN and SiC, ten of this method's conduction edges were within about 0.8 eV, as often high as low. MgO's was about 3 eV too low, and that of an oxide of Al and Ti 1.5 eV too high. So a change in the barrier for electrons between insulators was no better than predicting none.", "caveats": ["By our own rule, a cell is partly crystallised if its cations' strongest Bragg peak is over half a perfect crystal's. Glassy ones have 0.15 to 0.4 of it, and some lie between.", "The hybrid's gaps of these glasses can miss those of real films by about 2 eV either way. Silica's is 9.9 eV against a measured 8.9 (Afanas'ev and Stesmans, 2000), and MgO's barriers on GaN are 2.3 eV for holes and 0.1 for electrons, against a measured 1.2 and 2.8 (Supardan and colleagues, 2019)."], "against_photoemission": "This very pair wasn't compared. In the check's SiO₂ on GaN, the barrier for holes is within 0.1 eV of the median of 2 series of measurements (whose values span 1.2 eV). This design may miss by another amount.", "quench_ps": 13.8, "partly_crystallised": false, "strongest_bragg_peak_of_the_cations": 0.224, "barriers_ev": {"electrons": 4.612, "holes": 1.436}, "r2scan_gap_at_one_k_point_ev": 1.276, "largest_force_left_ev_angstrom": 0.39, "structure_from_learned_potential": {"lattice_angstrom": [[9.567, 5.524, 0.0], [-9.567, 5.524, 0.0], [0.0, 0.0, 50.355]], "sites_fractional": [["Ga", 0.9997, 0.4923, 0.5586], ["Ga", 0.1662, 0.8318, 0.5545], ["Ga", 0.9963, 0.0079, 0.558], ["Ga", 0.1671, 0.3346, 0.5567], ["Ga", 0.3377, 0.666, 0.5564], ["Ga", 0.3266, 0.1637, 0.5563], ["Ga", 0.5004, 0.4919, 0.5581], ["Ga", 0.6685, 0.8265, 0.5577], ["Ga", 0.5003, 0.9954, 0.5567], ["Ga", 0.6698, 0.3335, 0.5559], ["Ga", 0.837, 0.6641, 0.5594], ["Ga", 0.8278, 0.1615, 0.5544], ["N", 0.1666, 0.6627, 0.5452], ["N", 0.3343, 0.9999, 0.5445], ["N", 0.164, 0.1674, 0.5439], ["N", 0.3377, 0.4999, 0.5446], ["N", 0.5042, 0.8316, 0.5441], ["N", 0.4968, 0.3248, 0.5439], ["N", 0.6686, 0.6584, 0.5453], ["N", 0.8286, 0.9941, 0.5434], ["N", 0.662, 0.1636, 0.5439], ["N", 0.84, 0.5019, 0.5446], ["N", 0.9989, 0.8379, 0.5463], ["N", 0.9976, 0.3282, 0.5438], ["Ga", 0.1663, 0.665, 0.5058], ["Ga", 0.3344, 0.001, 0.5054], ["Ga", 0.166, 0.1668, 0.5054], ["Ga", 0.3346, 0.5, 0.5058], ["Ga", 0.5013, 0.8332, 0.5055], ["Ga", 0.4995, 0.3324, 0.5055], ["Ga", 0.667, 0.6652, 0.5063], ["Ga", 0.8326, 0.9986, 0.5052], ["Ga", 0.6657, 0.1663, 0.5052], ["Ga", 0.835, 0.501, 0.5059], ["Ga", 0.9984, 0.834, 0.5062], ["Ga", 0.0, 0.3331, 0.5054], ["N", 0.0, 0.5, 0.4929], ["N", 0.1667, 0.8333, 0.4929], ["N", 0.0, 0.0, 0.4929], ["N", 0.1667, 0.3333, 0.4929], ["N", 0.3333, 0.6667, 0.4929], ["N", 0.3333, 0.1667, 0.4929], ["N", 0.5, 0.5, 0.4929], ["N", 0.6667, 0.8333, 0.4929], ["N", 0.5, 0.0, 0.4929], ["N", 0.6667, 0.3333, 0.4929], ["N", 0.8333, 0.6667, 0.4929], ["N", 0.8333, 0.1667, 0.4929], ["Ga", 0.0, 0.5, 0.454], ["Ga", 0.1667, 0.8333, 0.454], ["Ga", 0.0, 0.0, 0.454], ["Ga", 0.1667, 0.3333, 0.454], ["Ga", 0.3333, 0.6667, 0.454], ["Ga", 0.3333, 0.1667, 0.454], ["Ga", 0.5, 0.5, 0.454], ["Ga", 0.6667, 0.8333, 0.454], ["Ga", 0.5, 0.0, 0.454], ["Ga", 0.6667, 0.3333, 0.454], ["Ga", 0.8333, 0.6667, 0.454], ["Ga", 0.8333, 0.1667, 0.454], ["N", 0.1667, 0.6667, 0.4413], ["N", 0.3333, 1.0, 0.4413], ["N", 0.1667, 0.1667, 0.4413], ["N", 0.3333, 0.5, 0.4413], ["N", 0.5, 0.8333, 0.4413], ["N", 0.5, 0.3333, 0.4413], ["N", 0.6667, 0.6667, 0.4413], ["N", 0.8333, 1.0, 0.4413], ["N", 0.6667, 0.1667, 0.4413], ["N", 0.8333, 0.5, 0.4413], ["N", 0.0, 0.8333, 0.4413], ["N", 1.0, 0.3333, 0.4413], ["Ga", 0.1667, 0.6667, 0.4025], ["Ga", 0.3333, 1.0, 0.4025], ["Ga", 0.1667, 0.1667, 0.4025], ["Ga", 0.3333, 0.5, 0.4025], ["Ga", 0.5, 0.8333, 0.4025], ["Ga", 0.5, 0.3333, 0.4025], ["Ga", 0.6667, 0.6667, 0.4025], ["Ga", 0.8333, 1.0, 0.4025], ["Ga", 0.6667, 0.1667, 0.4025], ["Ga", 0.8333, 0.5, 0.4025], ["Ga", 0.0, 0.8333, 0.4025], ["Ga", 1.0, 0.3333, 0.4025], ["N", 0.0, 0.5, 0.3898], ["N", 0.1667, 0.8333, 0.3898], ["N", 0.0, 0.0, 0.3898], ["N", 0.1667, 0.3333, 0.3898], ["N", 0.3333, 0.6667, 0.3898], ["N", 0.3333, 0.1667, 0.3898], ["N", 0.5, 0.5, 0.3898], ["N", 0.6667, 0.8333, 0.3898], ["N", 0.5, 0.0, 0.3898], ["N", 0.6667, 0.3333, 0.3898], ["N", 0.8333, 0.6667, 0.3898], ["N", 0.8333, 0.1667, 0.3898], ["Ga", 0.0, 0.5, 0.3509], ["Ga", 0.1667, 0.8333, 0.3509], ["Ga", 0.0, 0.0, 0.3509], ["Ga", 0.1667, 0.3333, 0.3509], ["Ga", 0.3333, 0.6667, 0.3509], ["Ga", 0.3333, 0.1667, 0.3509], ["Ga", 0.5, 0.5, 0.3509], ["Ga", 0.6667, 0.8333, 0.3509], ["Ga", 0.5, 0.0, 0.3509], ["Ga", 0.6667, 0.3333, 0.3509], ["Ga", 0.8333, 0.6667, 0.3509], ["Ga", 0.8333, 0.1667, 0.3509], ["N", 0.1667, 0.6667, 0.3382], ["N", 0.3333, 1.0, 0.3382], ["N", 0.1667, 0.1667, 0.3382], ["N", 0.3333, 0.5, 0.3382], ["N", 0.5, 0.8333, 0.3382], ["N", 0.5, 0.3333, 0.3382], ["N", 0.6667, 0.6667, 0.3382], ["N", 0.8333, 1.0, 0.3382], ["N", 0.6667, 0.1667, 0.3382], ["N", 0.8333, 0.5, 0.3382], ["N", 0.0, 0.8333, 0.3382], ["N", 1.0, 0.3333, 0.3382], ["H", 0.3333, 1.0, 0.3179], ["H", 0.1667, 0.1667, 0.3179], ["H", 0.3333, 0.5, 0.3179], ["H", 0.5, 0.8333, 0.3179], ["H", 0.6667, 0.6667, 0.3179], ["H", 0.6667, 0.1667, 0.3179], ["H", 0.8333, 0.5, 0.3179], ["H", 0.0, 0.8333, 0.3179], ["H", 1.0, 0.3333, 0.3179], ["Ga", 0.9997, 0.5001, 0.0054], ["Ga", 0.1638, 0.833, 0.9993], ["Ga", 0.0108, 0.0055, 0.9971], ["Ga", 0.1723, 0.3314, 0.997], ["Ga", 0.3327, 0.6654, 0.9975], ["Ga", 0.3573, 0.1781, 0.0011], ["Ga", 0.4976, 0.5, 0.9991], ["Ga", 0.6618, 0.8442, 0.0011], ["Ga", 0.5111, 0.9946, 0.0012], ["Ga", 0.6572, 0.3269, 0.002], ["Ga", 0.833, 0.6767, 0.9997], ["Ga", 0.8393, 0.1709, 0.0013], ["N", 0.1674, 0.6672, 0.0121], ["N", 0.34, 0.999, 0.0103], ["N", 0.18, 0.1697, 0.0116], ["N", 0.331, 0.5001, 0.0111], ["N", 0.4897, 0.8228, 0.0152], ["N", 0.506, 0.3458, 0.0164], ["N", 0.6619, 0.6718, 0.0116], ["N", 0.8403, 0.0019, 0.0119], ["N", 0.6699, 0.1679, 0.0139], ["N", 0.8307, 0.5015, 0.0109], ["N", 0.0016, 0.8381, 0.0129], ["N", 0.0071, 0.3366, 0.0127], ["Ga", 0.1694, 0.6684, 0.0516], ["Ga", 0.3341, 0.9998, 0.0509], ["Ga", 0.1683, 0.1673, 0.0506], ["Ga", 0.333, 0.5001, 0.0503], ["Ga", 0.4984, 0.8312, 0.0526], ["Ga", 0.4999, 0.3351, 0.0534], ["Ga", 0.6647, 0.6666, 0.0509], ["Ga", 0.8349, 0.9994, 0.0511], ["Ga", 0.6669, 0.1666, 0.0522], ["Ga", 0.8318, 0.5006, 0.0517], ["Ga", 0.0002, 0.8349, 0.0513], ["Ga", 0.0017, 0.3326, 0.052], ["N", 0.0, 0.5, 0.0643], ["N", 0.1667, 0.8333, 0.0643], ["N", 0.0, 0.0, 0.0643], ["N", 0.1667, 0.3333, 0.0643], ["N", 0.3333, 0.6667, 0.0643], ["N", 0.3333, 0.1667, 0.0643], ["N", 0.5, 0.5, 0.0643], ["N", 0.6667, 0.8333, 0.0643], ["N", 0.5, 0.0, 0.0643], ["N", 0.6667, 0.3333, 0.0643], ["N", 0.8333, 0.6667, 0.0643], ["N", 0.8333, 0.1667, 0.0643], ["Ga", 0.0, 0.5, 0.1032], ["Ga", 0.1667, 0.8333, 0.1032], ["Ga", 0.0, 0.0, 0.1032], ["Ga", 0.1667, 0.3333, 0.1032], ["Ga", 0.3333, 0.6667, 0.1032], ["Ga", 0.3333, 0.1667, 0.1032], ["Ga", 0.5, 0.5, 0.1032], ["Ga", 0.6667, 0.8333, 0.1032], ["Ga", 0.5, 0.0, 0.1032], ["Ga", 0.6667, 0.3333, 0.1032], ["Ga", 0.8333, 0.6667, 0.1032], ["Ga", 0.8333, 0.1667, 0.1032], ["N", 0.1667, 0.6667, 0.1159], ["N", 0.3333, 1.0, 0.1159], ["N", 0.1667, 0.1667, 0.1159], ["N", 0.3333, 0.5, 0.1159], ["N", 0.5, 0.8333, 0.1159], ["N", 0.5, 0.3333, 0.1159], ["N", 0.6667, 0.6667, 0.1159], ["N", 0.8333, 1.0, 0.1159], ["N", 0.6667, 0.1667, 0.1159], ["N", 0.8333, 0.5, 0.1159], ["N", 0.0, 0.8333, 0.1159], ["N", 1.0, 0.3333, 0.1159], ["Ga", 0.1667, 0.6667, 0.1547], ["Ga", 0.3333, 1.0, 0.1547], ["Ga", 0.1667, 0.1667, 0.1547], ["Ga", 0.3333, 0.5, 0.1547], ["Ga", 0.5, 0.8333, 0.1547], ["Ga", 0.5, 0.3333, 0.1547], ["Ga", 0.6667, 0.6667, 0.1547], ["Ga", 0.8333, 1.0, 0.1547], ["Ga", 0.6667, 0.1667, 0.1547], ["Ga", 0.8333, 0.5, 0.1547], ["Ga", 0.0, 0.8333, 0.1547], ["Ga", 1.0, 0.3333, 0.1547], ["N", 0.0, 0.5, 0.1674], ["N", 0.1667, 0.8333, 0.1674], ["N", 0.0, 0.0, 0.1674], ["N", 0.1667, 0.3333, 0.1674], ["N", 0.3333, 0.6667, 0.1674], ["N", 0.3333, 0.1667, 0.1674], ["N", 0.5, 0.5, 0.1674], ["N", 0.6667, 0.8333, 0.1674], ["N", 0.5, 0.0, 0.1674], ["N", 0.6667, 0.3333, 0.1674], ["N", 0.8333, 0.6667, 0.1674], ["N", 0.8333, 0.1667, 0.1674], ["Ga", 0.0, 0.5, 0.2063], ["Ga", 0.1667, 0.8333, 0.2063], ["Ga", 0.0, 0.0, 0.2063], ["Ga", 0.1667, 0.3333, 0.2063], ["Ga", 0.3333, 0.6667, 0.2063], ["Ga", 0.3333, 0.1667, 0.2063], ["Ga", 0.5, 0.5, 0.2063], ["Ga", 0.6667, 0.8333, 0.2063], ["Ga", 0.5, 0.0, 0.2063], ["Ga", 0.6667, 0.3333, 0.2063], ["Ga", 0.8333, 0.6667, 0.2063], ["Ga", 0.8333, 0.1667, 0.2063], ["N", 0.1667, 0.6667, 0.219], ["N", 0.3333, 1.0, 0.219], ["N", 0.1667, 0.1667, 0.219], ["N", 0.3333, 0.5, 0.219], ["N", 0.5, 0.8333, 0.219], ["N", 0.5, 0.3333, 0.219], ["N", 0.6667, 0.6667, 0.219], ["N", 0.8333, 1.0, 0.219], ["N", 0.6667, 0.1667, 0.219], ["N", 0.8333, 0.5, 0.219], ["N", 0.0, 0.8333, 0.219], ["N", 1.0, 0.3333, 0.219], ["H", 0.3333, 1.0, 0.2393], ["H", 0.1667, 0.1667, 0.2393], ["H", 0.3333, 0.5, 0.2393], ["H", 0.5, 0.8333, 0.2393], ["H", 0.6667, 0.6667, 0.2393], ["H", 0.6667, 0.1667, 0.2393], ["H", 0.8333, 0.5, 0.2393], ["H", 0.0, 0.8333, 0.2393], ["H", 1.0, 0.3333, 0.2393], ["O", 0.3121, 0.8125, 0.6292], ["O", 0.8823, 0.342, 0.7296], ["O", 0.7967, 0.0742, 0.8879], ["O", 0.9749, 0.1599, 0.9236], ["O", 0.2187, 0.2587, 0.6889], ["Si", 0.1891, 0.9344, 0.796], ["O", 0.5299, 0.913, 0.8437], ["Si", 0.7988, 0.2111, 0.8758], ["O", 0.2483, 0.135, 0.5925], ["O", 0.8049, 0.0045, 0.6302], ["O", 0.293, 0.1443, 0.8702], ["O", 0.9088, 0.9265, 0.9008], ["P", 0.8616, 0.0208, 0.9097], ["Si", 0.1034, 0.1746, 0.9429], ["O", 0.8415, 0.3063, 0.7884], ["O", 0.1586, 0.3123, 0.9612], ["O", 0.6883, 0.2932, 0.7011], ["P", 0.7814, 0.1587, 0.794], ["O", 0.6211, 0.0882, 0.8041], ["O", 0.8828, 0.6551, 0.5955], ["O", 0.3692, 0.6927, 0.593], ["O", 0.2158, 0.4861, 0.8698], ["Si", 0.5757, 0.3708, 0.608], ["O", 0.6209, 0.1195, 0.937], ["O", 0.1032, 0.9757, 0.7746], ["O", 0.186, 0.8495, 0.5911], ["O", 0.3658, 0.798, 0.9116], ["O", 0.5193, 0.2347, 0.9733], ["O", 0.1018, 0.0638, 0.7281], ["O", 0.4786, 0.1136, 0.8404], ["Si", 0.3494, 0.9867, 0.7487], ["Si", 0.3145, 0.0403, 0.8508], ["P", 0.5921, 0.9656, 0.7264], ["O", 0.9813, 0.0718, 0.5922], ["P", 0.4473, 0.2985, 0.7503], ["O", 0.9811, 0.2529, 0.6231], ["O", 0.0595, 0.7519, 0.6334], ["P", 0.1348, 0.6612, 0.8155], ["O", 0.1727, 0.8634, 0.9146], ["O", 0.628, 0.0515, 0.6993], ["Si", 0.7087, 0.0587, 0.951], ["O", 0.0783, 0.3205, 0.831], ["P", 0.4383, 0.8249, 0.6098], ["O", 0.051, 0.0385, 0.9618], ["Si", 0.247, 0.2316, 0.8891], ["O", 0.7887, 0.1298, 0.5903], ["P", 0.8991, 0.7105, 0.624], ["O", 0.82, 0.612, 0.6458], ["O", 0.9595, 0.335, 0.8735], ["O", 0.4757, 0.6569, 0.8762], ["P", 0.3127, 0.1466, 0.6194], ["O", 0.3691, 0.3963, 0.8875], ["Si", 0.599, 0.3745, 0.7006], ["O", 0.0424, 0.5815, 0.8371], ["Si", 0.1815, 0.2278, 0.7201], ["O", 0.8863, 0.8407, 0.6242], ["O", 0.4985, 0.4412, 0.5927], ["Si", 0.6286, 0.5538, 0.6569], ["O", 0.83, 0.0588, 0.7921], ["O", 0.7224, 0.4746, 0.9559], ["O", 0.6688, 0.615, 0.9231], ["O", 0.1835, 0.3722, 0.5923], ["P", 0.0916, 0.3414, 0.8595], ["O", 0.9184, 0.6589, 0.9283], ["O", 0.0942, 0.7664, 0.8025], ["O", 0.7272, 0.171, 0.8465], ["Si", 0.0846, 0.7386, 0.9356], ["P", 0.5805, 0.0553, 0.8349], ["O", 0.4536, 0.2668, 0.6853], ["P", 0.0668, 0.9274, 0.7441], ["O", 0.4407, 0.9257, 0.7354], ["O", 0.1167, 0.797, 0.9651], ["O", 0.2468, 0.996, 0.6326], ["O", 0.129, 0.6186, 0.9325], ["O", 0.451, 0.4815, 0.6646], ["P", 0.0014, 0.3495, 0.711], ["O", 0.3192, 0.3082, 0.7387], ["O", 0.688, 0.7998, 0.5926], ["Si", 0.5745, 0.1837, 0.9131], ["O", 0.5486, 0.8376, 0.6286], ["P", 0.0975, 0.4103, 0.6115], ["O", 0.1109, 0.2287, 0.8754], ["O", 0.4401, 0.0559, 0.9001], ["O", 0.3524, 0.6848, 0.9614], ["O", 0.7067, 0.2582, 0.8931], ["O", 0.4679, 0.3223, 0.7786], ["Si", 0.3122, 0.8968, 0.8981], ["P", 0.7511, 0.2072, 0.7128], ["O", 0.6518, 0.7033, 0.646], ["O", 0.0928, 0.4747, 0.6962], ["O", 0.2723, 0.895, 0.8665], ["O", 0.1702, 0.4955, 0.6344], ["O", 0.2895, 0.2301, 0.641], ["P", 0.7772, 0.627, 0.9411], ["O", 0.2164, 0.1859, 0.9201], ["P", 0.358, 0.5325, 0.8868], ["O", 0.8406, 0.1851, 0.9656], ["O", 0.1933, 0.904, 0.7359], ["O", 0.5293, 0.2954, 0.9231], ["O", 0.8161, 0.7264, 0.9654], ["O", 0.3319, 0.967, 0.7805], ["Si", 0.3566, 0.3187, 0.67], ["O", 0.8753, 0.2134, 0.6949], ["O", 0.3094, 0.5396, 0.9161], ["O", 0.5979, 0.4207, 0.6378], ["Si", 0.5509, 0.3648, 0.9521], ["O", 0.4801, 0.9568, 0.5934], ["O", 0.0749, 0.2838, 0.7276], ["Si", 0.7099, 0.8291, 0.6243], ["O", 0.2581, 0.6677, 0.8037], ["O", 0.6091, 0.9485, 0.9741], ["P", 0.2, 0.8482, 0.6203], ["O", 0.9298, 0.8097, 0.7393], ["O", 0.6752, 0.5228, 0.6862], ["P", 0.8895, 0.1117, 0.6085], ["O", 0.4206, 0.1501, 0.7405], ["O", 0.2213, 0.0115, 0.8241], ["O", 0.4666, 0.1967, 0.6145], ["O", 0.6932, 0.3619, 0.5914], ["O", 0.6949, 0.1187, 0.7407], ["O", 0.7424, 0.9611, 0.9316], ["O", 0.6241, 0.8549, 0.7297], ["Si", 0.2936, 0.6614, 0.9315], ["O", 0.4679, 0.4368, 0.9642], ["O", 0.5704, 0.3972, 0.7316], ["O", 0.0148, 0.4627, 0.5943]]}, "structure_after_r2scan": {"lattice_angstrom": [[9.567, 5.524, 0.0], [-9.567, 5.524, 0.0], [0.0, 0.0, 50.355]], "sites_fractional": [["Ga", 0.9984, 0.4934, 0.5589], ["Ga", 0.1655, 0.8338, 0.5554], ["Ga", 0.997, 0.0084, 0.5578], ["Ga", 0.1672, 0.3371, 0.5568], ["Ga", 0.3381, 0.6692, 0.5569], ["Ga", 0.3276, 0.1662, 0.5569], ["Ga", 0.4993, 0.4951, 0.5576], ["Ga", 0.6693, 0.8277, 0.5584], ["Ga", 0.5003, 0.9979, 0.5565], ["Ga", 0.6687, 0.338, 0.5576], ["Ga", 0.8386, 0.6665, 0.5587], ["Ga", 0.8283, 0.1629, 0.5551], ["N", 0.1661, 0.6647, 0.5457], ["N", 0.334, 0.0018, 0.5445], ["N", 0.165, 0.1695, 0.5442], ["N", 0.3368, 0.503, 0.5445], ["N", 0.5055, 0.834, 0.5442], ["N", 0.4968, 0.3272, 0.5441], ["N", 0.6693, 0.6607, 0.5452], ["N", 0.8288, 0.9956, 0.5436], ["N", 0.6634, 0.1683, 0.5448], ["N", 0.8389, 0.5018, 0.5447], ["N", 0.0006, 0.8404, 0.5455], ["N", 0.9973, 0.3294, 0.5438], ["Ga", 0.1662, 0.6654, 0.5062], ["Ga", 0.3341, 0.0012, 0.5056], ["Ga", 0.1662, 0.1671, 0.5056], ["Ga", 0.3344, 0.5005, 0.5058], ["Ga", 0.5016, 0.8334, 0.5057], ["Ga", 0.4997, 0.3324, 0.5058], ["Ga", 0.6672, 0.6657, 0.5064], ["Ga", 0.8325, 0.9987, 0.5055], ["Ga", 0.6659, 0.1674, 0.5058], ["Ga", 0.8345, 0.5005, 0.5061], ["Ga", 0.999, 0.8345, 0.5061], ["Ga", 0.9999, 0.3332, 0.5055], ["N", 0.0, 0.5, 0.4929], ["N", 0.1667, 0.8333, 0.4929], ["N", 0.0, 0.0, 0.4929], ["N", 0.1667, 0.3333, 0.4929], ["N", 0.3333, 0.6667, 0.4929], ["N", 0.3333, 0.1667, 0.4929], ["N", 0.5, 0.5, 0.4929], ["N", 0.6667, 0.8333, 0.4929], ["N", 0.5, 0.0, 0.4929], ["N", 0.6667, 0.3333, 0.4929], ["N", 0.8333, 0.6667, 0.4929], ["N", 0.8333, 0.1667, 0.4929], ["Ga", 0.0, 0.5, 0.454], ["Ga", 0.1667, 0.8333, 0.454], ["Ga", 0.0, 0.0, 0.454], ["Ga", 0.1667, 0.3333, 0.454], ["Ga", 0.3333, 0.6667, 0.454], ["Ga", 0.3333, 0.1667, 0.454], ["Ga", 0.5, 0.5, 0.454], ["Ga", 0.6667, 0.8333, 0.454], ["Ga", 0.5, 0.0, 0.454], ["Ga", 0.6667, 0.3333, 0.454], ["Ga", 0.8333, 0.6667, 0.454], ["Ga", 0.8333, 0.1667, 0.454], ["N", 0.1667, 0.6667, 0.4413], ["N", 0.3333, 1.0, 0.4413], ["N", 0.1667, 0.1667, 0.4413], ["N", 0.3333, 0.5, 0.4413], ["N", 0.5, 0.8333, 0.4413], ["N", 0.5, 0.3333, 0.4413], ["N", 0.6667, 0.6667, 0.4413], ["N", 0.8333, 1.0, 0.4413], ["N", 0.6667, 0.1667, 0.4413], ["N", 0.8333, 0.5, 0.4413], ["N", 0.0, 0.8333, 0.4413], ["N", 1.0, 0.3333, 0.4413], ["Ga", 0.1667, 0.6667, 0.4025], ["Ga", 0.3333, 1.0, 0.4025], ["Ga", 0.1667, 0.1667, 0.4025], ["Ga", 0.3333, 0.5, 0.4025], ["Ga", 0.5, 0.8333, 0.4025], ["Ga", 0.5, 0.3333, 0.4025], ["Ga", 0.6667, 0.6667, 0.4025], ["Ga", 0.8333, 1.0, 0.4025], ["Ga", 0.6667, 0.1667, 0.4025], ["Ga", 0.8333, 0.5, 0.4025], ["Ga", 0.0, 0.8333, 0.4025], ["Ga", 1.0, 0.3333, 0.4025], ["N", 0.0, 0.5, 0.3898], ["N", 0.1667, 0.8333, 0.3898], ["N", 0.0, 0.0, 0.3898], ["N", 0.1667, 0.3333, 0.3898], ["N", 0.3333, 0.6667, 0.3898], ["N", 0.3333, 0.1667, 0.3898], ["N", 0.5, 0.5, 0.3898], ["N", 0.6667, 0.8333, 0.3898], ["N", 0.5, 0.0, 0.3898], ["N", 0.6667, 0.3333, 0.3898], ["N", 0.8333, 0.6667, 0.3898], ["N", 0.8333, 0.1667, 0.3898], ["Ga", 0.0, 0.5, 0.3509], ["Ga", 0.1667, 0.8333, 0.3509], ["Ga", 0.0, 0.0, 0.3509], ["Ga", 0.1667, 0.3333, 0.3509], ["Ga", 0.3333, 0.6667, 0.3509], ["Ga", 0.3333, 0.1667, 0.3509], ["Ga", 0.5, 0.5, 0.3509], ["Ga", 0.6667, 0.8333, 0.3509], ["Ga", 0.5, 0.0, 0.3509], ["Ga", 0.6667, 0.3333, 0.3509], ["Ga", 0.8333, 0.6667, 0.3509], ["Ga", 0.8333, 0.1667, 0.3509], ["N", 0.1667, 0.6667, 0.3382], ["N", 0.3333, 1.0, 0.3382], ["N", 0.1667, 0.1667, 0.3382], ["N", 0.3333, 0.5, 0.3382], ["N", 0.5, 0.8333, 0.3382], ["N", 0.5, 0.3333, 0.3382], ["N", 0.6667, 0.6667, 0.3382], ["N", 0.8333, 1.0, 0.3382], ["N", 0.6667, 0.1667, 0.3382], ["N", 0.8333, 0.5, 0.3382], ["N", 0.0, 0.8333, 0.3382], ["N", 1.0, 0.3333, 0.3382], ["H", 0.3333, 1.0, 0.3179], ["H", 0.1667, 0.1667, 0.3179], ["H", 0.3333, 0.5, 0.3179], ["H", 0.5, 0.8333, 0.3179], ["H", 0.6667, 0.6667, 0.3179], ["H", 0.6667, 0.1667, 0.3179], ["H", 0.8333, 0.5, 0.3179], ["H", 0.0, 0.8333, 0.3179], ["H", 1.0, 0.3333, 0.3179], ["Ga", 0.9998, 0.4997, 0.0055], ["Ga", 0.1621, 0.8298, 0.9984], ["Ga", 0.009, 0.0045, 0.9977], ["Ga", 0.1704, 0.3282, 0.9963], ["Ga", 0.3335, 0.6634, 0.9979], ["Ga", 0.3539, 0.1759, 0.9995], ["Ga", 0.4949, 0.4968, 0.9993], ["Ga", 0.6593, 0.8428, 0.0016], ["Ga", 0.507, 0.9931, 0.0013], ["Ga", 0.656, 0.3294, 0.9992], ["Ga", 0.8318, 0.6737, 0.0015], ["Ga", 0.837, 0.1697, 0.0011], ["N", 0.1682, 0.6664, 0.0121], ["N", 0.3358, 0.996, 0.0103], ["N", 0.1783, 0.1682, 0.0116], ["N", 0.3283, 0.4964, 0.0113], ["N", 0.488, 0.822, 0.0158], ["N", 0.5061, 0.3435, 0.0158], ["N", 0.6607, 0.6711, 0.0117], ["N", 0.8386, 0.0011, 0.0123], ["N", 0.6675, 0.1697, 0.0128], ["N", 0.8316, 0.5012, 0.0121], ["N", 0.0015, 0.8367, 0.0127], ["N", 0.006, 0.3349, 0.0123], ["Ga", 0.1695, 0.6686, 0.0515], ["Ga", 0.3335, 0.9997, 0.0505], ["Ga", 0.1689, 0.1674, 0.0504], ["Ga", 0.3324, 0.4993, 0.0504], ["Ga", 0.4981, 0.8313, 0.053], ["Ga", 0.5005, 0.3347, 0.0527], ["Ga", 0.6641, 0.6665, 0.051], ["Ga", 0.8348, 0.9995, 0.0512], ["Ga", 0.6666, 0.1677, 0.0515], ["Ga", 0.8313, 0.4997, 0.0517], ["Ga", 0.0008, 0.8351, 0.0512], ["Ga", 0.0019, 0.3324, 0.0517], ["N", 0.0, 0.5, 0.0643], ["N", 0.1667, 0.8333, 0.0643], ["N", 0.0, 0.0, 0.0643], ["N", 0.1667, 0.3333, 0.0643], ["N", 0.3333, 0.6667, 0.0643], ["N", 0.3333, 0.1667, 0.0643], ["N", 0.5, 0.5, 0.0643], ["N", 0.6667, 0.8333, 0.0643], ["N", 0.5, 0.0, 0.0643], ["N", 0.6667, 0.3333, 0.0643], ["N", 0.8333, 0.6667, 0.0643], ["N", 0.8333, 0.1667, 0.0643], ["Ga", 0.0, 0.5, 0.1032], ["Ga", 0.1667, 0.8333, 0.1032], ["Ga", 0.0, 0.0, 0.1032], ["Ga", 0.1667, 0.3333, 0.1032], ["Ga", 0.3333, 0.6667, 0.1032], ["Ga", 0.3333, 0.1667, 0.1032], ["Ga", 0.5, 0.5, 0.1032], ["Ga", 0.6667, 0.8333, 0.1032], ["Ga", 0.5, 0.0, 0.1032], ["Ga", 0.6667, 0.3333, 0.1032], ["Ga", 0.8333, 0.6667, 0.1032], ["Ga", 0.8333, 0.1667, 0.1032], ["N", 0.1667, 0.6667, 0.1159], ["N", 0.3333, 1.0, 0.1159], ["N", 0.1667, 0.1667, 0.1159], ["N", 0.3333, 0.5, 0.1159], ["N", 0.5, 0.8333, 0.1159], ["N", 0.5, 0.3333, 0.1159], ["N", 0.6667, 0.6667, 0.1159], ["N", 0.8333, 1.0, 0.1159], ["N", 0.6667, 0.1667, 0.1159], ["N", 0.8333, 0.5, 0.1159], ["N", 0.0, 0.8333, 0.1159], ["N", 1.0, 0.3333, 0.1159], ["Ga", 0.1667, 0.6667, 0.1547], ["Ga", 0.3333, 1.0, 0.1547], ["Ga", 0.1667, 0.1667, 0.1547], ["Ga", 0.3333, 0.5, 0.1547], ["Ga", 0.5, 0.8333, 0.1547], ["Ga", 0.5, 0.3333, 0.1547], ["Ga", 0.6667, 0.6667, 0.1547], ["Ga", 0.8333, 1.0, 0.1547], ["Ga", 0.6667, 0.1667, 0.1547], ["Ga", 0.8333, 0.5, 0.1547], ["Ga", 0.0, 0.8333, 0.1547], ["Ga", 1.0, 0.3333, 0.1547], ["N", 0.0, 0.5, 0.1674], ["N", 0.1667, 0.8333, 0.1674], ["N", 0.0, 0.0, 0.1674], ["N", 0.1667, 0.3333, 0.1674], ["N", 0.3333, 0.6667, 0.1674], ["N", 0.3333, 0.1667, 0.1674], ["N", 0.5, 0.5, 0.1674], ["N", 0.6667, 0.8333, 0.1674], ["N", 0.5, 0.0, 0.1674], ["N", 0.6667, 0.3333, 0.1674], ["N", 0.8333, 0.6667, 0.1674], ["N", 0.8333, 0.1667, 0.1674], ["Ga", 0.0, 0.5, 0.2063], ["Ga", 0.1667, 0.8333, 0.2063], ["Ga", 0.0, 0.0, 0.2063], ["Ga", 0.1667, 0.3333, 0.2063], ["Ga", 0.3333, 0.6667, 0.2063], ["Ga", 0.3333, 0.1667, 0.2063], ["Ga", 0.5, 0.5, 0.2063], ["Ga", 0.6667, 0.8333, 0.2063], ["Ga", 0.5, 0.0, 0.2063], ["Ga", 0.6667, 0.3333, 0.2063], ["Ga", 0.8333, 0.6667, 0.2063], ["Ga", 0.8333, 0.1667, 0.2063], ["N", 0.1667, 0.6667, 0.219], ["N", 0.3333, 1.0, 0.219], ["N", 0.1667, 0.1667, 0.219], ["N", 0.3333, 0.5, 0.219], ["N", 0.5, 0.8333, 0.219], ["N", 0.5, 0.3333, 0.219], ["N", 0.6667, 0.6667, 0.219], ["N", 0.8333, 1.0, 0.219], ["N", 0.6667, 0.1667, 0.219], ["N", 0.8333, 0.5, 0.219], ["N", 0.0, 0.8333, 0.219], ["N", 1.0, 0.3333, 0.219], ["H", 0.3333, 1.0, 0.2393], ["H", 0.1667, 0.1667, 0.2393], ["H", 0.3333, 0.5, 0.2393], ["H", 0.5, 0.8333, 0.2393], ["H", 0.6667, 0.6667, 0.2393], ["H", 0.6667, 0.1667, 0.2393], ["H", 0.8333, 0.5, 0.2393], ["H", 0.0, 0.8333, 0.2393], ["H", 1.0, 0.3333, 0.2393], ["O", 0.3195, 0.8264, 0.6295], ["O", 0.8748, 0.3643, 0.7302], ["O", 0.7797, 0.0389, 0.8885], ["O", 0.9626, 0.138, 0.9233], ["O", 0.1912, 0.2451, 0.6916], ["Si", 0.1866, 0.9056, 0.7936], ["O", 0.5229, 0.9655, 0.8135], ["Si", 0.7745, 0.1719, 0.8762], ["O", 0.259, 0.1485, 0.5935], ["O", 0.8134, 0.0016, 0.631], ["O", 0.2699, 0.1114, 0.8694], ["O", 0.8895, 0.8938, 0.9043], ["P", 0.8471, 0.9946, 0.9111], ["Si", 0.094, 0.1584, 0.9425], ["O", 0.8947, 0.4536, 0.7951], ["O", 0.1521, 0.2979, 0.9606], ["O", 0.689, 0.3298, 0.7005], ["P", 0.8236, 0.3, 0.7963], ["O", 0.6757, 0.241, 0.8102], ["O", 0.9116, 0.6781, 0.5927], ["O", 0.3697, 0.7031, 0.5932], ["O", 0.1892, 0.459, 0.8738], ["Si", 0.5711, 0.3939, 0.6099], ["O", 0.6134, 0.1106, 0.9387], ["O", 0.0954, 0.9552, 0.7752], ["O", 0.1986, 0.8698, 0.5915], ["O", 0.3598, 0.7761, 0.9118], ["O", 0.4874, 0.2214, 0.9715], ["O", 0.0767, 0.0652, 0.733], ["O", 0.4836, 0.1269, 0.8436], ["Si", 0.3376, 0.9887, 0.7444], ["Si", 0.3141, 0.0222, 0.85], ["P", 0.5866, 0.9906, 0.7191], ["O", 0.9846, 0.066, 0.5928], ["P", 0.4296, 0.3006, 0.751], ["O", 0.9845, 0.2502, 0.6235], ["O", 0.0674, 0.766, 0.6336], ["P", 0.0993, 0.6108, 0.81], ["O", 0.148, 0.815, 0.9114], ["O", 0.6291, 0.0893, 0.6937], ["Si", 0.7029, 0.0498, 0.9517], ["O", 0.0537, 0.3112, 0.8324], ["P", 0.4422, 0.8362, 0.6098], ["O", 0.0426, 0.0248, 0.9621], ["Si", 0.2288, 0.2047, 0.8877], ["O", 0.793, 0.1262, 0.5909], ["P", 0.9006, 0.6945, 0.6231], ["O", 0.8332, 0.5712, 0.6398], ["O", 0.9338, 0.3021, 0.8758], ["O", 0.4541, 0.6285, 0.8738], ["P", 0.3145, 0.1601, 0.6213], ["O", 0.3512, 0.3698, 0.8856], ["Si", 0.5837, 0.3919, 0.7012], ["O", 0.0594, 0.5904, 0.838], ["Si", 0.1573, 0.2258, 0.7233], ["O", 0.8664, 0.8121, 0.6267], ["O", 0.4869, 0.4494, 0.5924], ["Si", 0.5735, 0.5602, 0.6605], ["O", 0.856, 0.1968, 0.7864], ["O", 0.7132, 0.4329, 0.9615], ["O", 0.6506, 0.5392, 0.9282], ["O", 0.1815, 0.3774, 0.5921], ["P", 0.0684, 0.3189, 0.861], ["O", 0.91, 0.609, 0.9307], ["O", 0.0905, 0.7381, 0.7977], ["O", 0.7082, 0.1205, 0.8471], ["Si", 0.0806, 0.7075, 0.9359], ["P", 0.5883, 0.0974, 0.8274], ["O", 0.4402, 0.2806, 0.6856], ["P", 0.0525, 0.9219, 0.7445], ["O", 0.4316, 0.9434, 0.7271], ["O", 0.1162, 0.7838, 0.964], ["O", 0.2546, 0.0095, 0.6337], ["O", 0.1314, 0.5923, 0.9353], ["O", 0.404, 0.4808, 0.6674], ["P", 0.9995, 0.3719, 0.7134], ["O", 0.3004, 0.3105, 0.7404], ["O", 0.6881, 0.7969, 0.5933], ["Si", 0.5538, 0.1596, 0.9144], ["O", 0.5543, 0.8498, 0.628], ["P", 0.0921, 0.4096, 0.6116], ["O", 0.0924, 0.202, 0.874], ["O", 0.4083, 0.0295, 0.9061], ["O", 0.3616, 0.6736, 0.9619], ["O", 0.6759, 0.215, 0.8921], ["O", 0.4544, 0.3192, 0.7793], ["Si", 0.3006, 0.8702, 0.898], ["P", 0.7478, 0.2364, 0.7105], ["O", 0.6402, 0.7157, 0.6498], ["O", 0.1063, 0.5006, 0.7016], ["O", 0.2906, 0.8835, 0.866], ["O", 0.1643, 0.4987, 0.6341], ["O", 0.2723, 0.2331, 0.6423], ["P", 0.7761, 0.5816, 0.9449], ["O", 0.2027, 0.1658, 0.9191], ["P", 0.3415, 0.5068, 0.8863], ["O", 0.8385, 0.1756, 0.9653], ["O", 0.1801, 0.9123, 0.732], ["O", 0.5192, 0.28, 0.9223], ["O", 0.8146, 0.6961, 0.9655], ["O", 0.3236, 0.9473, 0.7753], ["Si", 0.3257, 0.3145, 0.6722], ["O", 0.8782, 0.2514, 0.6937], ["O", 0.3155, 0.522, 0.9169], ["O", 0.5791, 0.4578, 0.6385], ["Si", 0.5393, 0.3618, 0.9501], ["O", 0.4851, 0.968, 0.5931], ["O", 0.0541, 0.2869, 0.7295], ["Si", 0.7117, 0.8272, 0.6252], ["O", 0.1868, 0.5739, 0.7944], ["O", 0.6046, 0.9426, 0.9749], ["P", 0.2065, 0.8622, 0.6208], ["O", 0.9165, 0.8033, 0.7392], ["O", 0.6466, 0.5418, 0.6872], ["P", 0.8942, 0.1084, 0.6091], ["O", 0.4044, 0.1555, 0.7397], ["O", 0.2297, 0.9818, 0.8222], ["O", 0.4717, 0.2226, 0.6194], ["O", 0.6872, 0.3837, 0.5928], ["O", 0.6833, 0.1353, 0.7363], ["O", 0.7297, 0.9443, 0.9333], ["O", 0.6197, 0.8798, 0.7201], ["Si", 0.2976, 0.6426, 0.9323], ["O", 0.4644, 0.4375, 0.9647], ["O", 0.5514, 0.4048, 0.7324], ["O", 0.002, 0.4529, 0.5945]]}, "definitions": "The barrier for holes is the channel's valence edge less the insulator's, and that for electrons is the insulator's conduction edge less the channel's. By our own rule, the glass's valence edge passes over one filled level for every 20 anions, which in oxides usually puts it 0.2 to 0.7 eV under the highest, and with nitrogen can put it further. Its conduction edge passes over up to as many empty levels that are spread over fewer than ten atoms.", "run_times": ["r²SCAN and HSE06 on the channel's crystal (4 atoms): 11 s on 16 vCPUs (Intel Xeon).", "melt, quench and vibrations of the glass with PET-MAD, 6 runs (117 atoms): 1,514 to 3,008 s each on 4 vCPUs (AMD EPYC, Intel Xeon).", "r²SCAN relaxation of the glass in the DFT code, 6 runs (117 atoms): 183 to 1,057 s each on 16 vCPUs (AMD EPYC).", "levels of the glass in the DFT code, once with HSE06 and twice with dielectric-dependent PBE0, 6 runs (117 atoms): 254 to 480 s each on 16 vCPUs (AMD EPYC).", "melt and quench of the insulator on the channel with PET-MAD, 10 runs (294 atoms): 775 to 1,729 s each on 16 vCPUs (AMD EPYC, Intel Xeon).", "r²SCAN relaxation of the stack in the DFT code, 10 runs (384 atoms): 437 to 1,149 s each on 16 vCPUs (AMD EPYC, Intel Xeon)."]}